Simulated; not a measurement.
{"formula": "Mn5Si3O12", "space_group": "Ia-3d", "property": "a calculation that gave no result", "of": "relaxed structure and ground state", "method": {"name": "optB86b-vdW", "program": "VASP 6.6.1", "in_general": "The crystal is relaxed with density functional theory in VASP, a plane-wave PAW code, using optB86b-vdW, a nonlocal van der Waals functional, with spin. DFT starts from a learned potential's guess (PET-MAD or PET-OMat) where that lies near the starting structure, and from the starting structure too where the guess goes far. A few collinear magnetic orders are tried wherever a moment survives, and the relaxation keeps the starting symmetry unless such an order lowers it. All this is at 0 K, for perfectly ordered crystals, without zero-point energy, spin–orbit coupling or a Hubbard U. VASP gives the energies, forces and stresses, and our own optimiser moves the atoms and the cell, with the stress corrected for the finite cutoff."}, "notes": ["Its times may leave out other runs that it had begun."], "structure": {"relaxed_in": null, "starting_structure": "a measured one from the Crystallography Open Database", "before_relaxation": {"space_group": "Ia-3d", "cell": {"a": 11.801}, "sites": [["Mn", "16a", 0, 0, 0], ["Mn", "24c", 0.125, 0, 0.25], ["Si", "24d", 0.375, 0, 0.25], ["O", "96h", 0.0362, 0.0516, 0.6569]]}}, "notes_on_the_results": {"notes": ["It was stopped before it finished."]}, "run_times": {"this_calculation": ["The learned potential PET-OMat, first guess at the structure, which DFT may not use (80 atoms): 8 s on 4 vCPUs (Intel Xeon).", "VASP, optB86b-vdW single point, 27 runs (80 atoms, spin-polarised): from 10 min (3×3×3 k-mesh, light settings) to 2.0 h (4×4×4 k-mesh) on 32 vCPUs, summing to 15 h.", "The learned potential PET-OMat, finite-difference Hessian to precondition DFT's relaxation, 4 runs (80 atoms): 11 to 47 s each on 4 vCPUs (Intel Xeon), summing to 87 s.", "VASP, optB86b-vdW relaxation, 3 runs (80 atoms, 3×3×3 k-mesh, spin-polarised): from 43 min (3 steps) to 7.2 h (21 steps) on 32 vCPUs (AMD EPYC), summing to 9.0 h.", "VASP, optB86b-vdW relaxation, unfinished (80 atoms, 3×3×3 k-mesh, spin-polarised): 10 h on 32 vCPUs (AMD EPYC).", "VASP, optB86b-vdW single point with band energies, unfinished (80 atoms, 4×4×4 k-mesh, spin-polarised): 10 h on 32 vCPUs (AMD EPYC).", "Together these used 1396 vCPU-hours."]}}